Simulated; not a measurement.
{"formula": "K4BaSi3O9", "space_group": "Ama2", "property": "refractive index and optical absorption", "method": {"name": "r²SCAN by independent particles, moved to HSE06's gap, without excitons, local fields, phonons or spin–orbit coupling", "program": "dft", "known_error": "In our tests on 54 crystals with direct gaps over 1.2 eV, it missed the refractive index measured below the gap by 3% on average, while Abbe numbers were about a quarter too high, and absorption near the edge was often only half the measured."}, "notes": ["The onsets share the error of HSE06's gap. In our tests on 19 crystals other than halides to which it gave over 6 eV, HSE06 missed the measured gap, mostly an edge of absorption, by 0.65 eV on average, and was usually too narrow.", "The remaining notes are on the crystal's structure and ground state.", "The gap in r²SCAN is typically 20 to 30% too narrow, by our tests."], "values": {"refractive_index_at_long_wavelengths": 1.59, "electronic_permittivity": 2.54, "refractive_index_at_589_nm": 1.61, "refractive_index_at_589_nm_by_polarisation": {"along a": 1.6, "along b": 1.61, "along c": 1.61}, "birefringence_at_long_wavelengths": 0.006, "birefringence_at_589_nm": 0.006, "abbe_number": 65, "onset_of_direct_absorption_at_1_per_μm_eV": 6.66, "onset_above_band_gap_eV": 0.62, "onset_of_direct_absorption_at_10_per_μm_eV": 7.74, "direct_absorption_at_589_nm_per_μm": 0, "efficiency_of_an_ideal_solar_cell_0.5_μm_thick_by_direct_absorption_percent": 0.0}, "structure": {"cell": {"a": 11.141, "b": 8.117, "c": 11.974}, "sites": [["K", "4a", 0, 0, 0], ["K", "4a", 0, 0, 0.4725], ["K", "4b", 0.25, 0.0496, 0.6876], ["K", "4b", 0.25, 0.2422, 0.9696], ["Ba", "4b", 0.25, 0.0033, 0.2255], ["Si", "4b", 0.25, 0.2725, 0.4274], ["Si", "8c", 0.0266, 0.3028, 0.246], ["O", "4a", 0, 0, 0.7172], ["O", "4b", 0.25, 0.0814, 0.4619], ["O", "4b", 0.25, 0.4079, 0.5235], ["O", "8c", 0.0856, 0.2248, 0.1362], ["O", "8c", 0.0923, 0.2782, 0.7971], ["O", "8c", 0.132, 0.3065, 0.3452]], "relaxed_in": "r²SCAN", "starting_structure": "a calculated one from the Materials Project"}, "ground_state": {"method": "r²SCAN", "program": "dft", "energy_above_hull_meV_per_atom": 0, "magnetic_order": "none"}, "notes_on_the_results": {"notes": ["Every transition is moved up by 1.03 eV, which makes the least direct gap 6.05 eV, as in HSE06. That is also its band gap, to within 0.02 eV.", "The transition across r²SCAN's least direct gap, at Γ, is weak: its Kane energy 2|p|²/m is 0.14 eV, as a mean over polarisations (0.41 along a, 0.00 along b and 0.00 along c). The first transition at that point whose mean Kane energy is 1 eV or more lies 1.49 eV higher.", "Direct absorption that is under 1 per μm, but can still matter in a thick piece, begins at the least direct gap of 6.05 eV.", "Some polarisation reaches 1 per μm at 6.57 eV, and at 6.75 eV all of them do, a spread of 0.18 eV. By axis, it is first reached at 6.65 eV along a, 6.74 eV along b and 6.57 eV along c.", "Up to 13 eV, the mean ε₂, smoothed, has a peak of 2.7 at 10.4 eV."]}, "run_times": {"this_property": ["HSE06 single point with band energies (34 atoms, 16 k-points, bands at 4 k-points): 85 s on 16 vCPUs (AMD EPYC).", "r²SCAN single point with independent-particle optics, 2 runs (34 atoms, 32 k-points): 54 s (1 k-point for the optics, 78 empty bands) and 18 min (121 empty bands) on 4 vCPUs (AMD EPYC).", "Together these used 97 vCPU-minutes."]}}